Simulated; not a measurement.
{"formula": "LaSnGe", "space_group": "Cmcm", "property": "relaxed structure and formation energy", "method": {"name": "r²SCAN", "program": "dft", "known_error": "On alloys and other crystals with few anions or none in our tests, it missed measured formation enthalpies by 0.05 eV per atom and volumes by 1.5% on average. Its competing phases and elements may have used any of our builds. Put on one zero, their energies agreed within 0.13 meV per atom in nine of ten, but about one magnetic run in fifty ended in another state."}, "notes": ["A learned potential took the relaxation's first steps, and DFT finished it. No distortion of lower symmetry was looked for, except any that an order of spins or orbitals brings, so the crystal may be unstable against one.", "The values with spin–orbit coupling rest on a further run, with no atom moved. All the others leave it out.", "The hull is built from a list of measured and predicted phases of these elements, in the same method. Most of those were relaxed by a learned potential and then loosely by DFT, which in a few left the potential's cell as it was.", "The states at the Fermi level are averaged over about 0.1 eV.", "The formation energy is relative to double hcp La, grey Sn and diamond Ge.", "Our list of phases has no other structure of this formula, so none was compared.", "r²SCAN puts grey tin, the reference for Sn, about 0.1 eV per atom too far below white tin, the metal (against the real difference in Mehl et al., arXiv:2010.07168). So a metal's formation energy can be about 0.1 eV too high for each Sn atom, as our fit to measured intermetallics also finds, with a wide scatter. That changes its energy above the hull only where elemental Sn is a competing phase."], "structure": {"cell": {"a": 4.368, "b": 18.488, "c": 4.092}, "sites": [["La", "4c", 0, 0.0988, 0.25], ["Sn", "4c", 0, 0.7385, 0.25], ["Ge", "4c", 0, 0.4583, 0.25]], "relaxed_in": "r²SCAN", "before_relaxation": {"source": "a calculated one from the Alexandria database", "space_group": "Cmcm", "cell": {"a": 4.44, "b": 18.032, "c": 4.121}, "sites": [["La", "4c", 0, 0.0967, 0.25], ["Sn", "4c", 0, 0.7386, 0.25], ["Ge", "4c", 0, 0.455, 0.25]]}}, "values": {"formation_energy_eV_per_atom": -0.735, "energy_above_hull_meV_per_atom": 20, "cohesive_energy_eV_per_atom": 4.43, "band_gap_eV": 0.0, "states_at_fermi_level_per_eV_per_atom": 0.46, "unenhanced_sommerfeld_coefficient_mJ_per_K2_per_mol_of_atoms": 1.09, "density_g_per_cm3": 6.64, "volume_Å3_per_atom": 27.54, "magnetic_order": "none", "formation_energy_with_spin_orbit_eV_per_atom": -0.738, "band_gap_with_spin_orbit_eV": 0.0, "states_at_fermi_level_with_spin_orbit_per_eV_per_atom": 0.46, "dimensions_of_bonding": 3, "is_polar": false, "nearest_neighbours_Å": {"Ge–Ge": 2.56, "Sn–Sn": 3.02, "La–Ge": 3.17}, "neighbours": {"La": "6 Ge (4 at 3.17 and 2 at 3.39 Å) and 4 Sn (2 at 3.38 and 2 at 3.64 Å)", "Sn": "4 Sn at 3.02 Å and 4 La (2 at 3.38 and 2 at 3.64 Å)", "Ge": "2 Ge at 2.56 Å (106° apart) and 6 La (4 at 3.17 and 2 at 3.39 Å)"}, "lowest_mixture_of_other_formulas": [{"formula": "La3Ge5", "space_group": "Fdd2", "share_of_atoms": 0.533, "formation_energy_eV_per_atom": -0.855, "structure_is_from": "the Materials Project"}, {"formula": "La2Sn5", "space_group": "Cmmm", "share_of_atoms": 0.467, "formation_energy_eV_per_atom": -0.641, "structure_is_from": "the Materials Project"}], "energy_above_that_mixture_meV_per_atom": 20}, "notes_on_the_results": {"notes": ["The relaxed crystal is itself among the listed phases, one built by analogy with a form of GdSnGe.", "No lower state came from starting with parallel or opposed spins."]}, "run_times": {"relaxation_and_ground_state": ["The learned potential PET-MAD, first guess at the structure, which DFT may not use (6 atoms): 17 s on 4 vCPUs (AMD EPYC).", "r²SCAN single point, 9 runs (6 atoms): from 8 s (196 k-points, light settings) to 17 s (196 k-points, spin-polarised, light settings) on 4 vCPUs (AMD EPYC), summing to 1.9 min.", "r²SCAN single point, 4 runs (12 atoms, spin-polarised, light settings): from 9 s (100 k-points) to 11 s (120 k-points) on 16 vCPUs (AMD EPYC), summing to 41 s.", "r²SCAN relaxation, 2 runs (6 atoms): 9 s (280 k-points, 5 steps) and 16 s (540 k-points, 6 steps) on 16 vCPUs (AMD EPYC).", "r²SCAN single point with band energies (6 atoms, 270 k-points, bands at 238 k-points): 8 s on 16 vCPUs (AMD EPYC).", "r²SCAN single point with density of states (6 atoms, 140 k-points, 1,120-point k-mesh for the density of states): 15 s on 4 vCPUs (AMD EPYC).", "r²SCAN+SOC single point with density of states (6 atoms, 140 k-points, 1,120-point k-mesh for the density of states): 24 s on 16 vCPUs (AMD EPYC).", "Together these used 36 vCPU-minutes."]}}